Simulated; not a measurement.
{"formula": "Ba7As3", "space_group": "P6_3mc", "property": "band gap", "method": {"name": "HSE06, without phonons or spin–orbit coupling", "program": "dft", "known_error": "In our tests HSE06 closed several narrow gaps, of up to 0.3 eV, and an optical one of 0.75 eV. A zero can also be false where the real crystal has a lower symmetry."}, "caution": "The crystal's structure or ground state is in some doubt; see the notes after the results.", "values": {"band_gap_eV": 0.0}, "structure": {"cell": {"a": 11.453, "c": 7.438}, "sites": [["Ba", "2b", "1/3", "2/3", 0], ["Ba", "6c", 0.1234, 0.8766, 0.2029], ["Ba", "6c", 0.4599, 0.5401, 0.5255], ["As", "6c", 0.1879, 0.8121, 0.7859]], "relaxed_in": "r²SCAN+rVV10", "starting_structure": "a calculated one from the Open Quantum Materials Database"}, "ground_state": {"method": "r²SCAN+rVV10", "program": "dft", "energy_above_hull_meV_per_atom": 18, "band_gap_eV": 0.0, "magnetic_order": "ferromagnetic", "kind_of_order_is_decided_in_this_method": false}, "notes_on_the_results": {"notes": ["The bands touch, cross or nearly do, so any gap is under 0.05 eV.", "The band edges aren't followed once the gap has closed, so how far the bands overlap or have crossed is unknown.", "It isn't counted as a half-metal in HSE06: the minority spin has a gap of 0.26 eV, but the Fermi level lies at or beyond its lower edge.", "The remaining notes are on the crystal's structure and ground state.", "The magnetic order is undecided, since a rougher run with opposed spins, which are slight within the atomic spheres, ended near or below parallel spins and wasn't followed up. DFT often gives a metal weak moments that the real one lacks, so this one's may not be real.", "The ground state's bands, in r²SCAN+rVV10, touch or overlap only slightly, and that functional can close a real gap."]}, "run_times": {"this_property": ["HSE06 single point with band energies (20 atoms, 12 k-points, bands at 5 k-points, spin-polarised): 2.6 min on 32 vCPUs (Intel Xeon)."]}}